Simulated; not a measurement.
{"formula": "YAu3Al", "space_group": "P2_1/m", "property": "plasma frequency and Fermi velocity", "method": {"name": "r²SCAN", "program": "The DFT code and BoltzTraP2 26.3.1", "known_error": "In our tests on 28 metals, its plasma frequencies missed the measured ones by 13% in the median and were mostly too high, most of all in the magnets Fe and FeSn, at 1.7 and 2.6 times the measured."}, "notes": ["BoltzTraP2 interpolated the bands from 777 irreducible k-points. The sums over the Fermi surface are at 300 K, without spin–orbit coupling. The plasma frequency is Drude's, unscreened. All electrons are taken to have one mean free path λ, which isn't calculated. Correlations that make electrons heavier are left out."], "structure": {"cell": {"a": 6.568, "b": 4.383, "c": 6.978, "beta": 105.37}, "sites": [["Y", "2e", 0.1938, 0.25, 0.1905], ["Au", "2e", 0.0987, 0.25, 0.7366], ["Au", "2e", 0.4803, 0.25, 0.6255], ["Au", "2e", 0.6522, 0.25, 0.0467], ["Al", "2e", 0.7785, 0.25, 0.4366]], "relaxed_in": "r²SCAN", "starting_structure": "a calculated one from the Alexandria database"}, "values": {"plasma_frequency_eV": 4.21, "rms_fermi_velocity_1e5_m_per_s": 6.1, "resistivity_times_mean_free_path_1e-16_ohm_m2": 18.2, "lowest_plasma_frequency_eV": 3.46, "highest_plasma_frequency_eV": 4.65, "resistivity_times_mean_free_path_along_best_axis_1e-16_ohm_m2": 14.8, "resistivity_times_mean_free_path_along_worst_axis_1e-16_ohm_m2": 26.4}, "ground_state": {"method": "r²SCAN", "program": "dft", "energy_above_hull_meV_per_atom": 24, "magnetic_order": "none"}, "notes_on_the_results": {"notes": ["The plasma frequency is 4.65 eV along b, 4.41 at 13° from a and 3.46 at 13° from the normal to the ab plane, with a root mean square of 4.21. On their own k-mesh, these sums have 0.35 states per eV and atom at the Fermi level.", "The resistivity times λ is 14.8 × 10⁻¹⁶ Ω m² along b, 16.8 at 13° from a and 26.4 at 13° from the normal to the ab plane, with a harmonic mean of 18.2."]}, "run_times": {"this_property": ["r²SCAN single point with band energies, 5 runs (10 atoms, 240 k-points): from 14 s (bands at 124 k-points) to 27 s (bands at 777 k-points) on 16 vCPUs (AMD EPYC), summing to 95 s.", "BoltzTraP2, band interpolation and Boltzmann transport, 3 runs (10 atoms, 7 bands): from 5 s (124 irreducible k-points) to 9 s (777 irreducible k-points) on 4 vCPUs (AMD EPYC), summing to 21 s.", "Together these used 27 vCPU-minutes."]}}